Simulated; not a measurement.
{"formula": "C18H12F4I2N2", "space_group": "P-1", "property": "band gap under pressure", "method": {"name": "r²SCAN+rVV10, from cells of slightly less and more volume with the shape and atoms relaxed, at 0 K", "program": "dft", "known_error": "In our tests of r²SCAN on nine mostly stiff crystals without moments, the gap's dE/d ln V was on average 1.0 eV from the measured one and its dE/dP 7 meV per GPa, though a soft crystal's error per GPa can be many times that."}, "notes": ["Its molecules, chains or layers are only weakly bound to one another, so the modulus, and any slope per GPa, is rough.", "The slopes leave out spin–orbit coupling, which can change them.", "The remaining notes are on the crystal's structure and ground state.", "In a crystal of molecules, the gap in r²SCAN+rVV10 was typically 35 to 45% narrower than by G₀W₀ in our tests."], "caution": "Some of these results are doubtful; see the notes after them.", "values": {"gap_slope_with_pressure_meV_per_GPa": -103, "gap_slope_with_log_volume_eV": 1.13, "least_direct_gap_slope_with_log_volume_eV": 0.98, "hydrostatic_bulk_modulus_GPa": 11.0}, "structure": {"cell": {"a": 4.995, "b": 9.393, "c": 10.37, "alpha": 64.88, "beta": 84.18, "gamma": 88.76}, "sites": [["C", "2i", 0.0198, 0.2216, 0.3772], ["C", "2i", 0.0063, 0.4626, 0.1875], ["C", "2i", 0.063, 0.0434, 0.8568], ["C", "2i", 0.1386, 0.8812, 0.0959], ["C", "2i", 0.2053, 0.9222, 0.9514], ["C", "2i", 0.2136, 0.4947, 0.7452], ["C", "2i", 0.2006, 0.7459, 0.5479], ["C", "2i", 0.3218, 0.6006, 0.6093], ["C", "2i", 0.4498, 0.444, 0.4701], ["H", "2i", 0.1211, 0.1102, 0.4227], ["H", "2i", 0.0948, 0.5428, 0.0818], ["H", "2i", 0.301, 0.3804, 0.799], ["H", "2i", 0.2763, 0.8324, 0.4423], ["H", "2i", 0.2952, 0.5027, 0.399], ["H", "2i", 0.3569, 0.3389, 0.5583], ["N", "2i", 0.1223, 0.3233, 0.2473], ["I", "2i", 0.4978, 0.8031, 0.874], ["F", "2i", 0.1128, 0.0873, 0.7153], ["F", "2i", 0.2746, 0.7694, 0.1944]], "relaxed_in": "r²SCAN+rVV10", "starting_structure": "a measured one from the Crystallography Open Database"}, "ground_state": {"method": "r²SCAN+rVV10", "program": "dft", "energy_above_hull_meV_per_atom": 343, "band_gap_eV": 3.44, "band_gap_with_spin_orbit_eV": 3.39, "magnetic_order": "none"}, "notes_on_the_results": {"notes": ["With 2% less and more volume (steps of 0.02 in ln V), and the shape and atoms relaxed, the pressure changes by +0.24 and −0.20 GPa, which is a bulk modulus of 11.0 GPa. Each 1% of volume changes a by 0.33%, b by 0.33% and c by 0.34%, and the angles too.", "The r²SCAN+rVV10 gap changes by −23 meV when squeezed and by +22 meV when stretched, so dE/d ln V is 1.13 eV and dE/dP is −103.0 meV per GPa.", "The least direct gap changes by −20 meV when squeezed and by +19 meV when stretched, so its dE/d ln V is 0.98 eV and its dE/dP is −89.0 meV per GPa.", "A slope of under 1 eV in the volume is within the method's error, so even its sign is unsure.", "The remaining notes are on the crystal's structure and ground state.", "Its volume ends 8% smaller than in the measured structure from which it began. The calculation leaves out thermal and zero-point expansion."]}, "run_times": {"this_property": ["r²SCAN+rVV10 relaxation in a fixed cell, 11 runs (38 atoms, 96 k-points): from 18 s (4 steps) to 1.9 min (8 steps) on 16 vCPUs, summing to 12 min.", "r²SCAN+rVV10 single point with band energies, 3 runs (38 atoms, 24 k-points): from 18 s (bands at 48 k-points) to 30 s (bands at 76 k-points) on 16 vCPUs (Intel Xeon), summing to 67 s.", "Together these used 3.5 vCPU-hours."]}}